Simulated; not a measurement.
{"formula": "NdAuSb2", "space_group": "P4/nmm", "property": "plasma frequency and Fermi velocity", "method": {"name": "r²SCAN+rVV10", "program": "Our DFT code and BoltzTraP2 26.3.1", "known_error": "In our tests on 28 metals, its plasma frequencies missed the measured ones by 13% in the median and were mostly too high, most of all in the magnets Fe and FeSn, at 1.7 and 2.6 times the measured."}, "notes": ["BoltzTraP2 interpolated the bands from 1650 irreducible k-points. The sums over the Fermi surface are at 300 K, without spin–orbit coupling. The plasma frequency is Drude's, unscreened. All electrons are taken to have one mean free path λ, which isn't calculated. Correlations that make electrons heavier are left out.", "The remaining notes are on the crystal's structure and ground state.", "Nd is calculated as trivalent, with its 4f electrons held in the core, so their moment and levels are left out. Its PAW file is pslibrary's, regenerated with an added f projector that was set by agreement with VASP.", "The ground state's values with spin–orbit coupling are our DFT code's without it, plus the changes that VASP finds in r²SCAN, since our DFT code can't add it with our PAW files that hold 4f electrons in the core."], "values": {"plasma_frequency_eV": 4.79, "rms_fermi_velocity_1e5_m_per_s": 8.53, "resistivity_times_mean_free_path_1e-16_ohm_m2": 21.3, "lowest_plasma_frequency_eV": 2.3, "highest_plasma_frequency_eV": 5.64, "resistivity_times_mean_free_path_along_best_axis_1e-16_ohm_m2": 16.2, "resistivity_times_mean_free_path_along_worst_axis_1e-16_ohm_m2": 56.0}, "structure": {"origin_choice": 2, "cell": {"a": 4.388, "c": 10.415}, "sites": [["Nd", "2c", 0.25, 0.25, 0.2566], ["Au", "2a", 0.75, 0.25, 0], ["Sb", "2b", 0.75, 0.25, 0.5], ["Sb", "2c", 0.25, 0.25, 0.8262]], "relaxed_in": "r²SCAN+rVV10", "starting_structure": "a calculated one from the Materials Project"}, "ground_state": {"method": "r²SCAN+rVV10", "program": "our DFT code", "energy_above_hull_meV_per_atom": 34, "magnetic_order_without_4f_moments": "none"}, "notes_on_the_results": {"notes": ["The plasma frequency is 5.64 eV in the ab plane and 2.30 along c, with a root mean square of 4.79. On their own k-mesh, these sums have 0.30 states per eV and atom at the Fermi level.", "The resistivity times λ is 16.2 × 10⁻¹⁶ Ω m² in the ab plane and 56.0 along c, with a harmonic mean of 21.3."]}, "run_times": {"this_property": ["Our DFT code, r²SCAN+rVV10 single point with band energies (8 atoms, 256 k-points, bands at 50 k-points): 20 s on 4 vCPUs (AMD EPYC).", "Our DFT code, r²SCAN+rVV10 single point with band energies, 8 runs (8 atoms, 256 k-points): from 9 s (bands at 115 k-points) to 32 s (bands at 1,650 k-points) on 16 vCPUs (AMD EPYC), summing to 2.2 min.", "BoltzTraP2, band interpolation and Boltzmann transport, 5 runs (8 atoms, 4 bands): from 8 s (50 irreducible k-points) to 24 s (1,650 irreducible k-points) on 4 vCPUs (AMD EPYC), summing to 64 s.", "Together these used 41 vCPU-minutes."]}}